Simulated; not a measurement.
{"formula": "Ag2GeO3", "space_group": "P2_12_12_1", "property": "doping limits", "method": {"name": "r²SCAN supercells of the charged native defects, at one k-point, corrected for their size, and set against HSE06's band edges", "program": "VASP 6.6.1, with our DFT code for the band edges and the permittivity, and pydefect 0.10.1 for the correction", "known_error": "Where two crystals' limits differed by 0.75 eV or more, the one with the lower value had reached the higher measured carrier density in 26 of 26 p-type pairs, mostly against three oxides, and 36 of 47 n-type ones, and in wide gaps the limits can be too hopeful by 0.7 eV or more."}, "notes": ["A limit is the Fermi level at which the first of these native defects costs nothing, and says nothing of whether a dopant dissolves or is shallow.", "The remaining notes are on the crystal's structure and ground state.", "r²SCAN puts Cu's and Ag's filled d levels too high, so such a compound's gap is typically 0.8 to 1.5 eV too narrow, and can close."], "caution": "Some of these results are doubtful; see the notes after them.", "values": {"host_band_gap_eV": 1.31, "p_type_limit_above_valence_band_eV": -0.41, "n_type_limit_below_conduction_band_eV": -0.42, "growth_for_these_limits": "the one that needs the least gas"}, "structure": {"cell": {"a": 4.655, "b": 6.985, "c": 10.569}, "sites": [["Ag", "4a", 0.0174, 0.1039, 0.2729], ["Ag", "4a", 0.0905, 0.1292, 0.6245], ["Ge", "4a", 0.019, 0.6319, 0.5646], ["O", "4a", 0.1516, 0.9154, 0.959], ["O", "4a", 0.1945, 0.6436, 0.7107], ["O", "4a", 0.2279, 0.3282, 0.9404]], "relaxed_in": "r²SCAN", "starting_structure": "a calculated one from the Materials Project"}, "ground_state": {"method": "r²SCAN", "program": "our DFT code", "energy_above_hull_meV_per_atom": 15, "magnetic_order": "none"}, "notes_on_the_results": {"notes": ["The limits are from vacancies of Ag, Ge and O; interstitial Ag, Ge and O; the antisites O on Ag, O on Ge, Ag on O, Ge on O and Ge on Ag. Net charges are in brackets, with any spin. With its electrons paired, each is taken at its usual charges, or, if it has none, at growing charges of both signs, up to one that is too great for it, and beyond 4 only as far as its ions' full charges lead. Unpaired electrons are tried where one of those states has a level for them. A listed state needn't be the defect's stable one anywhere in the gap, and at a high charge may include carriers that the host traps beside it. The supercell has 96 atoms, and its images lie 11.6 Å apart. There, at one mean-value k-point, away from Γ, VASP relaxed 119 defect structures with PBEsol, and then, with r²SCAN, each defect's best at each charge that it held. A relaxation stops, often at its first step in the second functional, once it is predicted to gain under 4 meV more in the first or 8 meV in the second, and that gain is counted. One that runs out of steps may have up to 50 meV left. The size correction (after Kumagai and Oba) uses a static permittivity of 9.2 to 9.7 by axis, from our DFT code's perturbation theory with r²SCAN. That functional gives this crystal a direct gap of only 0.51 eV, so the permittivity is a rough one, from a coarse k-mesh that avoids the points of high symmetry.", "Aligned by the mean electrostatic potential, HSE06's valence-band top lies 0.71 eV below r²SCAN's, and its conduction-band bottom 0.19 eV above r²SCAN's, whose gap is 0.41 eV with the supercell's settings. The chemical potentials are bounded by the crystal's competing phases, calculated in our DFT code with r²SCAN at 0 K, and by O₂ at 1000 K and 1 bar, with free energies from CODATA and the NIST-JANAF tables. Any lower form of its own formula is ignored. These energies put the crystal 15 meV per atom above its competing phases of other formulas, which is within the functional's error, so it is taken as level with them, which narrows the chemical potentials' range or fixes them.", "p-type limit: −0.41 eV, counted from the valence-band top into the gap, and so inside the band. Only with the Fermi level there would interstitial Ag (+) cost nothing. This is with chemical potentials, counted from the elements at 0 K, of −0.06 eV for Ag, −4.70 eV for Ge and −0.38 eV for O, in equilibrium with solid GeO₂ from the Materials Project, solid Ag₄GeO₄ (structure by analogy) and solid Ag₅GeO₄ from the Materials Project. By these energies the crystal can't form from O₂ at 1000 K and 1 bar (−1.10 eV for O), so the growth that needs the least of that gas is taken, whether or not it is the best. For p-type doping it is usually the worst.", "In that growth, with the Fermi level at the valence-band top, the formation energies, in the order in which the donors would pin it, are 0.41 eV for interstitial Ag (+), 1.65 eV for Ag on O (+), 3.38 eV for interstitial Ge (2+), 8.22 eV for Ge on O (4+), 5.05 eV for O on Ge (2+), 5.20 eV for Ge on O (2+), 2.62 eV for Ge on Ag (+), 8.16 eV for Ge on O (3+, spin 1/2), 3.56 eV for O on Ag (+) and 3.87 eV for O on Ge (+, spin 1/2). Where a defect costs more at a greater charge, by these energies it never takes that charge with the Fermi level in the gap. Interstitial Ag (+) has 2 O at 2.16 Å.", "n-type limit: −0.42 eV, counted from the conduction-band bottom into the gap, and so inside the band. Only with the Fermi level there would the Ag vacancy (−) cost nothing. This is in the same growth.", "In that growth, with the Fermi level at the conduction-band bottom, the formation energies, in the order in which the acceptors would pin it, are 0.42 eV for the Ag vacancy (−), 1.37 eV for interstitial O (2−), 2.58 eV for O on Ag (3−), 0.87 eV for interstitial O (−, spin 1/2), 1.79 eV for O on Ag (2−, spin 1/2), 2.79 eV for the Ge vacancy (3−, spin 1/2), 5.05 eV for the Ge vacancy (4−), 3.50 eV for O on Ge (2−), 1.80 eV for O on Ag (−), 3.00 eV for O on Ge (−, spin 1/2), 8.79 eV for Ge on O (2−) and 8.21 eV for Ge on O (−, spin 1/2). Where a defect costs more at a greater charge, by these energies it never takes that charge with the Fermi level in the gap. Around the Ag vacancy (−), its 4 nearest O (at first 2.30 to 2.67 Å away) move about 0.1 Å outwards.", "The O vacancy (2+), the O vacancy (+), interstitial Ge (4+), interstitial Ge (3+), O on Ag (3+), O on Ag (2+), O on Ge (4+), O on Ge (3+), Ag on O (3+), Ag on O (2+), Ge on O (6+), Ge on O (5+), Ge on Ag (3+) and Ge on Ag (2+) are left out, since each doesn't hold that charge here, and takes electrons from the valence band or from distant atoms. O on Ge (4−), O on Ge (3−), Ag on O (−), Ge on O (4−) and Ge on O (3−) are left out, since each doesn't hold that charge here, and gives electrons to the conduction band or to distant atoms. Whether a defect holds a charge was tested only in PBEsol or r²SCAN, so a state that is left out might be held with the Fermi level between r²SCAN's band edge and HSE06's. Both limits lie beyond r²SCAN's own band edges, so such a state could pin the Fermi level sooner. A hole or an electron in a wide orbital that is made of a band's own states is taken to move with that band's edge from r²SCAN to HSE06. The formation energies above include that change, which is 1.42 eV for O on Ag (+), 2.84 eV for O on Ge (2+), 1.42 eV for O on Ge (+, spin 1/2), 1.42 eV for Ge on O (4+) and 1.42 eV for Ge on O (3+, spin 1/2)."]}, "run_times": {"this_property": ["Our DFT code, r²SCAN single point (24 atoms, 36 k-points): 24 s on 4 vCPUs (AMD EPYC).", "Our DFT code, HSE06 single point with band energies (24 atoms, 64 k-points, bands at 1 k-point): 2.7 min on 32 vCPUs (AMD EPYC).", "Our DFT code, r²SCAN single point with band energies (24 atoms, 64 k-points, bands at 4 k-points): 1.7 min on 4 vCPUs (Intel Xeon).", "Our DFT code, r²SCAN DFPT permittivity and Born charges with their ground state (24 atoms, 30 k-points): 5.7 min on 16 vCPUs (AMD EPYC).", "Our DFT code, r²SCAN DFPT Γ-point phonons with their ground state (24 atoms, 30 k-points): 79 min on 16 vCPUs (AMD EPYC).", "pydefect, finite-size charge corrections, 142 runs: 2 to 3 s each on 4 vCPUs, summing to 4.8 min.", "Its runs, timed or not, include those on the perfect crystal, and any on an element, but not those behind its hull of competing phases."]}}